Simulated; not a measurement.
{"formula": "Mn3Ga", "space_group": "P6_3/mmc", "property": "phonon-limited electrical resistivity", "method": {"name": "An attempt at harmonic phonons and their coupling to each spin's electrons by linear response in PBEsol, without spin–orbit coupling, and then at the Boltzmann equation with the spins held as they came out, whose result our own script scales to the converged plasma energies", "program": "dft"}, "notes": ["Magnons and disorder of the spins are left out. They add to the resistivity and mix the two spins' currents, the more so the nearer the ordering temperature is, which isn't calculated here.", "These numbers are for spins that are held in order, which can itself make directions differ. If the real crystal orders only below 300 K, or not at all, then at 300 K its current isn't polarised, and any disordered moments may scatter more than the phonons do.", "It's in PBEsol since the DFT code's linear response in r²SCAN doesn't take magnets.", "The remaining notes are on the crystal's structure and ground state.", "A real form can lie above another if it is made at high pressure or temperature. DFT can also misrank two forms, as r²SCAN puts rutile above anatase, and hcp Co above bcc.", "r²SCAN can give a metal moments that are too large, or that the real one lacks, and can choose the wrong order.", "r²SCAN's large moments on Mn made several metals' volumes over 5% too large in our tests."], "caution": "Some of these results are doubtful; see the notes after them.", "values": {"resistivity_300K_microohm_cm": null}, "structure": {"cell": {"a": 5.526, "c": 4.393}, "sites": [["Mn", "6h", 0.8334, 0.6668, 0.25], ["Ga", "2c", "1/3", "2/3", 0.25]], "relaxed_in": "r²SCAN", "starting_structure": "a calculated one from the Materials Project"}, "ground_state": {"method": "r²SCAN", "program": "dft", "energy_above_hull_meV_per_atom": 19, "magnetic_order": "ferrimagnetic"}, "notes_on_the_results": {"notes": ["No value is given. PBEsol loses or turns 52% of its moments, so the response would be of another state than the ground state's. Either state may be the real one.", "The run's numbers follow all the same. They may be far off.", "The DFT code relaxed the crystal again in PBEsol, starting from the ground state's magnetic order, where its volume is 19.6% smaller, its cell's proportions change by 6% and its space group becomes Cmcm. The moments within its atoms' spheres are 52% below the ground state's, and its net moment is 1.15 μB per formula unit, against the ground state's 3.83. Linear response gave its harmonic phonons and their coupling to each spin's electrons, on a mesh that stands for a supercell 12 Å wide.", "With the spins held as they came out, the Boltzmann equation gives a perfect crystal 86.7 μΩ cm from phonons at 300 K, as the inverse of its mean conductivity. It is 79.6 along a, 112 along b and 76.4 along c. The mean free path, weighted by the current, is 1.88 nm. That is so short that a real crystal's resistivity would begin to saturate.", "Carriers, in PBEsol: those of the majority spin have a plasma energy of 2.05 eV and 0.56 states per eV per atom, with λ = 0.72 and λ_tr = 0.72. Those of the minority have a plasma energy of 1.90 eV and 0.36 states per eV per atom, with λ = 0.48 and λ_tr = 0.49. λ_tr counts each collision by how much it turns the current.", "By Ziman's formula, each spin's conductivity goes as its plasma energy squared over λ_tr. If only phonons scatter, and no collision flips a spin, the current's spin polarisation is then −11% in the mean over directions, and runs from −45% to +10% with the direction.", "By Drude's formula, the resistivity is scaled from the plasma energies on the Fermi surface's mesh to the converged ones. On half as many points along each axis of that mesh, it differs by up to 5%. For a spin that carries much of the current, the density of states on the mesh for the Fermi surface is 5% below the converged one, so λ is probably about as much too low. The phonons' own mesh wasn't refined. The phonons were calculated directly at none of the wavevectors that would double the primitive cell, so an instability there could be missed.", "The remaining notes are on the crystal's structure and ground state.", "The crystal lies 19 meV per atom above another structure of this formula, one from the Materials Project in space group I4/mmm.", "A non-collinear magnetic order, of which none was calculated, is likely to be lower.", "In its magnetic order, a distortion strains the crystal by up to 2.4% and shifts atoms by up to 0.09 Å, which is averaged out in the structure that is given."], "on_the_method": {"known_error": "It leaves out magnons and disorder of the spins, and in our tests it gave 0.24 to 0.79 times the measured resistivities of seven magnets that are ordered at 300 K, and Fe's current a polarisation of 21%, against 77% measured in a film (arXiv:2412.20531). Those runs had passed the checks that this one failed."}}, "run_times": {"this_property": ["PBEsol single point, 2 runs (8 atoms, spin-polarised): 7 s (96 k-points) and 24 s (1,000 k-points) on 4 vCPUs (AMD EPYC).", "PBEsol relaxation, 2 runs (8 atoms, spin-polarised): 8 s (420 k-points, 4 steps) and 13 s (336 k-points, 9 steps) on 16 vCPUs (AMD EPYC).", "PBEsol DFPT electron–phonon coupling with its ground state and Boltzmann resistivity (8 atoms, 9×9×9 k-mesh, 3×3×3 q-mesh, 20×20×20 fine k- and q-mesh, spin-polarised): 1.7 h on 60 vCPUs (Intel Xeon).", "Together these used 101 vCPU-hours."]}}